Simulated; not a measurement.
{"material": "PdCu₃ on AlGaN₂(10-10)", "family": "contacts to nitride semiconductors", "design": {"semiconductor": "AlGaN2", "face": "(10-10)", "contact": "PdCu3"}, "name": "PdCu₃ on AlGaN₂(10-10)", "semiconductor": "AlGaN2", "semiconductor_face": "(10-10)", "contact": "PdCu3", "contact_structure": "relaxed from COD 5910109", "contact_space_group": "Pm-3m", "spin": "none, so any magnetic order is left out", "terminating_element": null, "segregated_element": null, "method": "Periodic cells of alternating semiconductor and contact, each with two interfaces and its own orientation of the contact, which takes the strain. The learned potential PET-MAD chose each cell's endings and arrangement. Our DFT code then relaxed all but the semiconductor's middle in r²SCAN (PAW, 480 eV). A barrier joins r²SCAN's Fermi level to the bulk's HSE06 band edges through the electrostatic potential in that middle, with spin–orbit coupling in the valence edge. It is the named face's, and the interface energy is the mean of that face's and the opposite one's. The interface energy is against the bulk semiconductor and the strained contact, whose strain energy is the learned potential's, at the chemical potentials given, which are in the middle of any range that is left free, and against the pure element for any added atoms. That with no reservoir has each cell at the potentials that favour it least, of those that the two crystals allow with the difference between the two mixed elements held as given. A relaxation has settled once its forces are under 0.12 eV/Å and the next step promises under 0.03 eV, or once they are under 0.35 eV/Å and two steps have gained under 0.03 eV.", "check_against_measurements": {"summary": "This method failed its comparison with measurements on such contacts. Against published electron barriers of 13 contacts on GaN and AlN, it was 1.16 eV off (root mean square), though studies of n-type and p-type layers differ by more than that among themselves. Within one study, the difference between two contacts was 1.00 eV off, which is worse than the 0.42 eV of predicting none. AlGaN₂, BN, most compounds and interface energies are unchecked. That comparison came before the search was made to favour stoichiometric faces, and a rerun of most of its cases was still worse than predicting none. The calculated gaps of GaN and AlN are 3.15 and 5.61 eV, against a measured 3.43 (Liu et al., MRS Proceedings) and 6.02 (Physical Review B 82, 075208, 2010). So these values are this method's, and aren't known to be a real contact's.", "properties": {}}, "notes": ["with one cell, the barrier is that of the arrangement found, and another search could give a different one", "this face is nonpolar, but the ordered crystal's two sides differ, so the barrier is one side's, and is rough, as the potential's slope in the semiconductor's middle is followed in a straight line to the face", "every interface is clean and at 0 K; the search lets the outer 3 to 4 Å of each crystal mix, which for a reactive metal can take up most or all of the contact, as that may be only 11 Å thick", "the search is short and can miss the lowest arrangement, and the barriers have no image lowering or band bending", "the k-mesh is shifted to leave out the zone's centre, so states at a band's very edge aren't sampled; a negative barrier means that the Fermi level lies in the band, and its size is rough", "VASP supplied the band edges' small steps from the k-mesh to the true extrema, and the spin–orbit shift", "the two mixed elements' chemical potentials differ as the energies of formation of AlN and GaN do, or as nearly as the contact allows", "in choosing the cells, any more or less N than a stoichiometric face has was priced at whichever end of the semiconductor's range of chemical potentials favours it least", "AlGaN₂ is an ordered crystal, which stands for the alloy with equal parts"], "electron_barrier_eV": 2.13, "hole_barrier_eV": 2.05, "hse06_band_gap_eV": 4.18, "interface_energy_J_per_m2": 1.98, "interface_energy_with_no_reservoir_J_per_m2": 2.03, "values_are": "means over the cells", "cells_without_a_result": 0, "barrier_standard_error_eV": 0.27, "barrier_standard_error_is": "from the 0.27 eV by which such a contact's cells usually scatter", "chemical_potentials_against_the_elements_eV": {"Al": -2.6, "Ga": -0.65, "N": -0.65, "Pd": -0.2, "Cu": -0.07}, "cells": [{"contact_face": "(111)", "contact_strains_percent": [4.9, -1.9], "area_angstrom2": 48.1, "formula": "Al27Cu41Ga27N54Pd15", "electron_barrier_eV": 2.13, "hole_barrier_eV": 2.05, "interface_energy_J_per_m2": 1.98, "rough_electron_barrier_at_the_opposite_face_eV": 2.01, "k_mesh": [6, 4, 1], "largest_force_eV_per_angstrom": 0.08, "relaxation_settled": true, "thickest_mixed_layer_angstrom": 0.0, "contact_atoms": 56, "contact_atoms_over_3.6_angstrom_from_the_semiconductors": 40, "structure_from_the_learned_potential": {"lattice_angstrom": [[0.0, 5.098, 0.0], [-9.436, 0.0, 0.0], [-0.341, 0.16, 39.449]], "species": ["Cu", "Cu", "Pd", "Cu", "Cu", "Cu", "Pd", "Cu", "Cu", "Cu", "Cu", "Pd", "Cu", "Pd", "Cu", "Pd", "N", "N", "Al", "Al", "N", "Al", "Ga", "Ga", "Ga", "N", "N", "N", "N", "N", "N", "Al", "Al", "Al", "N", "N", "N", "Ga", "Ga", "Ga", "Al", "N", "Al", "N", "Al", "N", "Ga", "N", "Ga", "N", "Ga", "N", "Al", "N", "Al", "N", "Al", "N", "Ga", "N", "Ga", "N", "Ga", "N", "Al", "N", "Al", "N", "Al", "N", "Ga", "N", "Ga", "N", "Ga", "N", "Al", "N", "Al", "N", "Al", "N", "Ga", "N", "Ga", "N", "Ga", "N", "Al", "N", "Al", "N", "Al", "N", "Ga", "N", "Ga", "N", "Ga", "N", "Al", "Al", "Al", "N", "N", "N", "N", "N", "Ga", "Ga", "Ga", "N", "Al", "N", "N", "Al", "N", "Al", "N", "Ga", "N", "Ga", "Ga", "N", "Cu", "Cu", "Cu", "Pd", "Pd", "Cu", "Cu", "Cu", "Pd", "Cu", "Cu", "Pd", "Cu", "Cu", "Cu", "Cu", "Cu", "Cu", "Cu", "Cu", "Cu", "Cu", "Pd", "Pd", "Cu", "Cu", "Cu", "Cu", "Cu", "Cu", "Pd", "Pd", "Cu", "Cu", "Cu", "Cu", "Cu", "Cu", "Pd", "Pd"], "cartesian_positions_angstrom": [[-5.677, 4.784, -15.614], [-0.946, 4.832, -15.57], [-7.999, 0.991, -15.597], [-7.888, 3.512, -15.578], [-3.25, 1.056, -15.554], [-0.889, 2.285, -15.512], [-3.257, 3.587, -15.521], [-5.561, 2.279, -15.521], [-8.838, 4.719, -13.644], [-4.245, 5.013, -13.604], [-6.455, 1.02, -13.563], [-1.822, 0.891, -13.412], [-1.734, 3.483, -13.408], [-6.402, 3.561, -13.389], [-3.991, 2.39, -13.259], [-8.865, 2.18, -13.256], [-3.159, 3.2, -11.457], [-9.438, 3.242, -11.39], [-3.134, 5.073, -11.298], [-0.014, 5.128, -11.287], [-6.29, 3.246, -11.271], [-6.284, 5.091, -11.217], [-1.587, 2.555, -10.51], [-4.704, 2.553, -10.471], [-7.875, 2.565, -10.467], [-1.581, 0.596, -10.417], [-4.693, 0.599, -10.42], [-7.873, 0.609, -10.412], [-1.578, 3.208, -8.666], [-4.71, 3.209, -8.64], [-7.871, 3.213, -8.63], [-1.574, 5.098, -8.593], [-4.709, 5.098, -8.592], [-7.868, 5.101, -8.59], [-6.288, 0.583, -7.716], [-0.005, 0.584, -7.71], [-3.142, 0.584, -7.708], [-0.008, 2.551, -7.728], [-6.291, 2.551, -7.727], [-3.14, 2.549, -7.725], [-6.29, 0.008, -5.894], [-6.29, 3.21, -5.908], [-3.144, 0.008, -5.891], [-3.144, 3.21, -5.908], [-9.437, 0.008, -5.892], [-9.439, 3.211, -5.909], [-7.864, 2.55, -4.994], [-7.864, 0.584, -4.994], [-4.718, 2.55, -4.994], [-4.718, 0.584, -4.994], [-1.573, 2.55, -4.994], [-1.573, 0.584, -4.994], [-4.718, 0.012, -3.178], [-4.718, 3.217, -3.178], [-1.573, 0.012, -3.178], [-1.573, 3.217, -3.178], [-7.864, 0.012, -3.178], [-7.864, 3.217, -3.178], [-6.291, 2.55, -2.27], [-6.291, 0.584, -2.27], [-3.145, 2.55, -2.27], [-3.145, 0.584, -2.27], [-9.436, 2.55, -2.27], [-9.436, 0.584, -2.27], [-3.145, 0.012, -0.454], [-3.145, 3.217, -0.454], [-9.436, 0.012, -0.454], [-9.436, 3.217, -0.454], [-6.291, 0.012, -0.454], [-6.291, 3.217, -0.454], [-4.718, 2.55, 0.454], [-4.718, 0.584, 0.454], [-1.573, 2.55, 0.454], [-1.573, 0.584, 0.454], [-7.864, 2.55, 0.454], [-7.864, 0.584, 0.454], [-1.573, 0.012, 2.27], [-1.573, 3.217, 2.27], [-7.864, 0.012, 2.27], [-7.864, 3.217, 2.27], [-4.718, 0.012, 2.27], [-4.718, 3.217, 2.27], [-3.145, 2.55, 3.178], [-3.145, 0.584, 3.178], [-9.436, 2.55, 3.178], [-9.436, 0.584, 3.178], [-6.291, 2.55, 3.178], [-6.291, 0.584, 3.178], [-9.436, 0.012, 4.994], [-9.436, 3.217, 4.994], [-6.291, 0.012, 4.994], [-6.291, 3.217, 4.994], [-3.145, 0.012, 4.994], [-3.145, 3.217, 4.994], [-1.572, 2.552, 5.9], [-1.572, 0.588, 5.902], [-7.864, 2.55, 5.895], [-7.863, 0.588, 5.902], [-4.718, 2.55, 5.894], [-4.721, 0.588, 5.902], [-7.859, 5.113, 7.716], [-4.723, 5.113, 7.716], [-1.568, 5.115, 7.716], [-4.723, 3.218, 7.714], [-7.862, 3.219, 7.716], [-1.57, 3.218, 7.726], [-3.149, 0.59, 8.605], [-9.425, 0.591, 8.624], [-3.152, 2.545, 8.605], [-6.292, 2.542, 8.601], [-9.428, 2.548, 8.611], [-6.296, 0.586, 8.639], [-3.151, 5.128, 10.431], [-3.169, 3.241, 10.435], [-6.294, 3.231, 10.431], [-9.426, 5.132, 10.453], [-9.415, 3.243, 10.45], [-6.289, 5.116, 10.474], [-1.575, 0.642, 11.215], [-1.58, 2.558, 11.258], [-4.709, 0.609, 11.304], [-4.738, 2.541, 11.325], [-7.845, 2.553, 11.335], [-7.865, 0.599, 11.38], [-4.233, 5.118, 13.191], [-8.723, 4.927, 13.246], [-6.598, 1.05, 13.365], [-1.699, 1.104, 13.366], [-6.392, 3.567, 13.388], [-1.711, 3.693, 13.505], [-8.826, 2.403, 13.575], [-3.921, 2.624, 13.617], [-4.962, 1.17, 15.441], [-2.644, 4.964, 15.456], [-7.301, 4.971, 15.478], [-0.19, 3.763, 15.526], [-0.251, 1.17, 15.542], [-7.274, 2.427, 15.531], [-4.952, 3.743, 15.534], [-2.49, 2.368, 15.572], [-5.78, 4.991, 17.59], [-1.033, 2.465, 17.634], [-5.765, 2.429, 17.597], [-1.086, 5.003, 17.605], [-3.45, 1.151, 17.587], [-8.125, 3.711, 17.614], [-3.412, 3.699, 17.603], [-8.134, 1.159, 17.605], [-4.259, 2.436, 19.704], [-8.993, 4.982, 19.694], [-4.265, 4.986, 19.694], [-8.974, 2.435, 19.716], [-1.906, 3.722, 19.714], [-6.614, 1.158, 19.695], [-1.919, 1.175, 19.698], [-6.608, 3.705, 19.695], [-2.76, 4.993, 21.798], [-7.448, 2.428, 21.791], [-2.745, 2.453, 21.818], [-7.477, 4.986, 21.757], [-0.416, 1.17, 21.792], [-5.089, 3.704, 21.798], [-0.383, 3.717, 21.818], [-5.104, 1.157, 21.803]]}, "structure_relaxed_in_r2scan": {"lattice_angstrom": [[0.0, 5.098, 0.0], [-9.436, 0.0, 0.0], [-0.349, 0.185, 39.446]], "species": ["Cu", "Cu", "Pd", "Cu", "Cu", "Cu", "Pd", "Cu", "Cu", "Cu", "Cu", "Pd", "Cu", "Pd", "Cu", "Pd", "N", "N", "Al", "Al", "N", "Al", "Ga", "Ga", "Ga", "N", "N", "N", "N", "N", "N", "Al", "Al", "Al", "N", "N", "N", "Ga", "Ga", "Ga", "Al", "N", "Al", "N", "Al", "N", "Ga", "N", "Ga", "N", "Ga", "N", "Al", "N", "Al", "N", "Al", "N", "Ga", "N", "Ga", "N", "Ga", "N", "Al", "N", "Al", "N", "Al", "N", "Ga", "N", "Ga", "N", "Ga", "N", "Al", "N", "Al", "N", "Al", "N", "Ga", "N", "Ga", "N", "Ga", "N", "Al", "N", "Al", "N", "Al", "N", "Ga", "N", "Ga", "N", "Ga", "N", "Al", "Al", "Al", "N", "N", "N", "N", "N", "Ga", "Ga", "Ga", "N", "Al", "N", "N", "Al", "N", "Al", "N", "Ga", "N", "Ga", "Ga", "N", "Cu", "Cu", "Cu", "Pd", "Pd", "Cu", "Cu", "Cu", "Pd", "Cu", "Cu", "Pd", "Cu", "Cu", "Cu", "Cu", "Cu", "Cu", "Cu", "Cu", "Cu", "Cu", "Pd", "Pd", "Cu", "Cu", "Cu", "Cu", "Cu", "Cu", "Pd", "Pd", "Cu", "Cu", "Cu", "Cu", "Cu", "Cu", "Pd", "Pd"], "cartesian_positions_angstrom": [[-5.681, 4.766, -15.639], [-0.938, 4.819, -15.6], [-8.0, 0.982, -15.623], [-7.869, 3.497, -15.576], [-3.239, 1.063, -15.586], [-0.885, 2.272, -15.528], [-3.256, 3.593, -15.527], [-5.549, 2.258, -15.524], [-8.852, 4.731, -13.669], [-4.267, 5.049, -13.646], [-6.49, 1.01, -13.586], [-1.838, 0.873, -13.434], [-1.722, 3.465, -13.429], [-6.396, 3.561, -13.385], [-3.978, 2.411, -13.249], [-8.884, 2.189, -13.254], [-3.158, 3.213, -11.439], [-9.44, 3.249, -11.364], [-3.141, 5.085, -11.32], [-0.007, 5.127, -11.294], [-6.288, 3.265, -11.247], [-6.28, 5.107, -11.232], [-1.591, 2.561, -10.509], [-4.704, 2.564, -10.468], [-7.872, 2.572, -10.469], [-1.581, 0.602, -10.42], [-4.692, 0.608, -10.409], [-7.872, 0.613, -10.405], [-1.578, 3.211, -8.658], [-4.708, 3.213, -8.628], [-7.871, 3.215, -8.623], [-1.575, 5.102, -8.602], [-4.709, 5.104, -8.595], [-7.867, 5.104, -8.594], [-6.288, 0.586, -7.711], [-0.006, 0.586, -7.709], [-3.14, 0.586, -7.704], [-0.008, 2.55, -7.728], [-6.29, 2.552, -7.726], [-3.139, 2.548, -7.723], [-6.29, 0.008, -5.895], [-6.29, 3.211, -5.907], [-3.144, 0.008, -5.892], [-3.143, 3.211, -5.906], [-9.438, 0.008, -5.894], [-9.439, 3.211, -5.908], [-7.864, 2.55, -4.994], [-7.864, 0.584, -4.994], [-4.718, 2.55, -4.994], [-4.718, 0.584, -4.994], [-1.573, 2.55, -4.994], [-1.573, 0.584, -4.994], [-4.718, 0.012, -3.178], [-4.718, 3.217, -3.178], [-1.573, 0.012, -3.178], [-1.573, 3.217, -3.178], [-7.864, 0.012, -3.178], [-7.864, 3.217, -3.178], [-6.291, 2.55, -2.27], [-6.291, 0.584, -2.27], [-3.145, 2.55, -2.27], [-3.145, 0.584, -2.27], [-9.436, 2.55, -2.27], [-9.436, 0.584, -2.27], [-3.145, 0.012, -0.454], [-3.145, 3.217, -0.454], [-9.436, 0.012, -0.454], [-9.436, 3.217, -0.454], [-6.291, 0.012, -0.454], [-6.291, 3.217, -0.454], [-4.718, 2.55, 0.454], [-4.718, 0.584, 0.454], [-1.573, 2.55, 0.454], [-1.573, 0.584, 0.454], [-7.864, 2.55, 0.454], [-7.864, 0.584, 0.454], [-1.573, 0.012, 2.27], [-1.573, 3.217, 2.27], [-7.864, 0.012, 2.27], [-7.864, 3.217, 2.27], [-4.718, 0.012, 2.27], [-4.718, 3.217, 2.27], [-3.145, 2.55, 3.178], [-3.145, 0.584, 3.178], [-9.436, 2.55, 3.178], [-9.436, 0.584, 3.178], [-6.291, 2.55, 3.178], [-6.291, 0.584, 3.178], [-9.436, 0.012, 4.994], [-9.436, 3.217, 4.994], [-6.291, 0.012, 4.994], [-6.291, 3.217, 4.994], [-3.145, 0.012, 4.994], [-3.145, 3.217, 4.994], [-1.572, 2.551, 5.902], [-1.571, 0.589, 5.899], [-7.863, 2.55, 5.898], [-7.862, 0.588, 5.9], [-4.719, 2.549, 5.896], [-4.721, 0.588, 5.898], [-7.86, 5.112, 7.716], [-4.725, 5.113, 7.715], [-1.57, 5.117, 7.717], [-4.727, 3.218, 7.714], [-7.861, 3.218, 7.718], [-1.571, 3.219, 7.726], [-3.152, 0.595, 8.593], [-9.424, 0.594, 8.614], [-3.156, 2.548, 8.611], [-6.293, 2.542, 8.614], [-9.43, 2.549, 8.619], [-6.296, 0.588, 8.633], [-3.154, 5.134, 10.424], [-3.176, 3.248, 10.428], [-6.298, 3.231, 10.438], [-9.428, 5.137, 10.449], [-9.418, 3.247, 10.447], [-6.291, 5.118, 10.473], [-1.577, 0.661, 11.18], [-1.588, 2.566, 11.271], [-4.711, 0.62, 11.282], [-4.737, 2.551, 11.363], [-7.852, 2.559, 11.364], [-7.864, 0.606, 11.362], [-4.253, 5.113, 13.165], [-8.716, 4.908, 13.244], [-6.615, 1.026, 13.361], [-1.687, 1.078, 13.355], [-6.383, 3.54, 13.405], [-1.654, 3.662, 13.522], [-8.809, 2.399, 13.607], [-3.884, 2.647, 13.637], [-4.97, 1.179, 15.423], [-2.651, 4.946, 15.44], [-7.304, 4.965, 15.481], [-0.189, 3.751, 15.555], [-0.26, 1.153, 15.535], [-7.277, 2.42, 15.546], [-4.948, 3.752, 15.542], [-2.48, 2.346, 15.578], [-5.78, 4.996, 17.581], [-1.022, 2.466, 17.639], [-5.761, 2.431, 17.592], [-1.101, 5.008, 17.605], [-3.462, 1.137, 17.572], [-8.113, 3.707, 17.625], [-3.403, 3.685, 17.597], [-8.146, 1.153, 17.598], [-4.261, 2.438, 19.694], [-8.996, 4.978, 19.687], [-4.26, 4.984, 19.682], [-8.967, 2.43, 19.715], [-1.901, 3.731, 19.716], [-6.613, 1.167, 19.678], [-1.926, 1.186, 19.68], [-6.601, 3.718, 19.692], [-2.76, 5.008, 21.783], [-7.431, 2.44, 21.776], [-2.745, 2.47, 21.804], [-7.483, 4.998, 21.746], [-0.428, 1.17, 21.762], [-5.081, 3.705, 21.79], [-0.37, 3.714, 21.813], [-5.108, 1.159, 21.783]]}}], "run_times": ["structure search with the learned potential PET-MAD (164 atoms): 900 s on 16 vCPUs (AMD EPYC).", "r²SCAN relaxation in our DFT code (164 atoms): 593 s on 16 vCPUs (AMD EPYC).", "r²SCAN single point in our DFT code (164 atoms): 4,035 s on 16 vCPUs (Intel Xeon)."]}